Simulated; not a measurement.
{"formula": "Rb2GeOSe2", "space_group": "P-1", "property": "band gap", "method": {"name": "HSE06, without phonons or spin–orbit coupling, but for the values that name the coupling", "program": "dft", "known_error": "In our tests on 150 semiconductors to which it gave 1 to 4 eV, HSE06 missed the measured gap by 0.3 eV on average, and was up to about 1 eV too narrow in ionic ones."}, "notes": ["Coordinates of k are in the reciprocal axes of the conventional cell."], "caution": "The crystal's structure or ground state is in some doubt; see the notes after the results.", "values": {"band_gap_eV": 3.29, "gap_type": "indirect", "valence_top_at": "zone-boundary point k = (0, 0.5, 0)", "conduction_bottom_at": "Γ", "least_direct_gap_eV": 3.42, "least_direct_gap_at": "Γ", "band_gap_with_spin_orbit_eV": 3.26}, "structure": {"cell": {"a": 7.145, "b": 8.757, "c": 6.96, "alpha": 85.34, "beta": 84.31, "gamma": 56.64}, "sites": [["Rb", "2i", 0.0372, 0.1279, 0.1821], ["Rb", "2i", 0.3469, 0.2884, 0.6701], ["Ge", "2i", 0.4039, 0.4593, 0.1527], ["O", "2i", 0.3418, 0.5361, 0.9003], ["Se", "2i", 0.1495, 0.6883, 0.3541], ["Se", "2i", 0.4969, 0.838, 0.81]], "relaxed_in": "r²SCAN+rVV10", "starting_structure": "a calculated one from the Open Quantum Materials Database"}, "ground_state": {"method": "r²SCAN+rVV10", "program": "dft", "energy_above_hull_meV_per_atom": 0, "band_gap_eV": 2.67, "magnetic_order": "none"}, "notes_on_the_results": {"notes": ["The gap with spin–orbit coupling is HSE06's, less the 0.03 eV that the coupling takes from the gap in r²SCAN on this structure.", "The remaining notes are on the crystal's structure and ground state.", "The crystal's relaxation moved far from the starting structure."]}, "run_times": {"this_property": ["HSE06 single point with band energies (12 atoms, 36 k-points, bands at 7 k-points): 32 s on 16 vCPUs (Intel Xeon).", "r²SCAN single point (12 atoms, 36 k-points): 29 s on 4 vCPUs (Intel Xeon).", "r²SCAN single point (12 atoms, 120 k-points): 17 s on 16 vCPUs (Intel Xeon).", "r²SCAN single point with band energies, 2 runs (12 atoms, 36 k-points): 5 s (bands at 29 k-points) and 26 s (bands at 112 k-points) on 16 vCPUs.", "r²SCAN+SOC single point with band energies (12 atoms, 36 k-points, with a search for the band edges over many further k-points): 21 s on 16 vCPUs (Intel Xeon).", "Together these used 29 vCPU-minutes.", "Of these, the runs added for a study of the band edges with spin–orbit coupling (methods run: r²SCAN, r²SCAN+SOC) used 20 vCPU-minutes.", "A calculation may also rest on runs that weren't added for it."]}}